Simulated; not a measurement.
{"formula": "BN", "space_group": "P6_3/mmc", "property": "point defect", "of": {"defect": "Sb on B's site"}, "method": {"name": "HSE06 supercell at one k-point, with the atoms relaxed from where r²SCAN+rVV10 left them after a search in PBEsol, and corrected for its size, with r²SCAN+rVV10's changes of energy in a larger supercell of 200 atoms", "program": "VASP 6.6.1, with our DFT code for the band gap and the permittivities, and pydefect 0.10.1 for the correction", "known_error": "This sort of defect wasn't checked systematically, but donors' levels deeper than 0.1 eV were 0.3 eV from measured ones on average, and anion vacancies' 0.5 eV; those tests had no larger supercell and no relaxation in the hybrid. This method failed a later check on impurities of many sorts, though it would have passed without the cases in Ge. It missed 11 of 52 measured levels, and we allowed at most a fifth. With each missed one put at a band edge, it was off by 17% of the gap on average, and a guess of mid-gap by 24%. That leaves out 54 more, which it hadn't settled or hadn't been run for. Of the 33 in hosts other than Ge it missed 2, and was off by 9%, against that guess's 24%."}, "notes": ["Charges from +2 to −2 were calculated, in a supercell of 96 atoms whose images lie 9.9 Å apart. There, at one mean-value k-point, away from Γ, VASP relaxed 15 defect structures with PBEsol, and then, with r²SCAN+rVV10, the best at each charge that the defect held. A relaxation stops, often at its first step in the second functional, once it is predicted to gain under 4 meV more in the first or 8 meV in the second, and that gain is counted. One that runs out of steps may have up to 50 meV left. The size correction (after Kumagai and Oba) uses a static permittivity of 3.2 to 6.3 by axis.", "The remaining notes are on the crystal's structure and ground state.", "The gap in r²SCAN+rVV10 is typically 20 to 30% too narrow, by our tests."], "caution": "Some of these results are doubtful; see the notes after them.", "values": {"host_band_gap_eV": 5.52, "stable_charges": [2, 1, 0, -2], "transition_levels": [{"charges": "+2/+1", "above_valence_band_eV": 0.36, "below_conduction_band_eV": 5.15}, {"charges": "+1/0", "above_valence_band_eV": 0.68, "below_conduction_band_eV": 4.84}, {"charges": "0/-2", "above_valence_band_eV": 4.86, "below_conduction_band_eV": 0.66}]}, "structure": {"cell": {"a": 2.501, "c": 6.526}, "sites": [["B", "2c", "1/3", "2/3", 0.25], ["N", "2d", "1/3", "2/3", 0.75]], "relaxed_in": "r²SCAN+rVV10", "starting_structure": "a measured one from the Crystallography Open Database"}, "ground_state": {"method": "r²SCAN+rVV10", "program": "our DFT code", "energy_above_hull_meV_per_atom": 0, "magnetic_order": "none"}, "notes_on_the_results": {"notes": ["VASP then relaxed the perfect cell and five of the defect's structures in HSE06, on the same lattice but without dispersion forces. The perfect cell's atoms hardly moved. The valence-band top is the perfect cell's highest level, moved by r²SCAN's step from its k-point to the true top, and the gap of 5.5 eV is HSE06's by our DFT code.", "With r²SCAN+rVV10, VASP also relaxed the states that are stable or nearly so in a larger supercell, of 200 atoms whose images lie 12.5 Å apart, and corrected them likewise. That changed their energies by −0.11 eV at +2, −0.05 eV at +1, −0.03 eV at 0, −0.10 eV at −1 and −0.99 eV at −2. HSE06 wasn't run in that cell, and its energies at those charges are given the same changes. A still larger cell might move a level by up to as much again, either way.", "As the Fermi level rises through the gap, the defect's charge goes from +2 to +1, then 0, then −2. (+2/+1) lies 0.36 eV above the valence-band top and 5.15 eV below the conduction-band bottom. (+1/0) lies 0.68 eV above the valence-band top and 4.84 eV below the conduction-band bottom. (0/−2) lies 4.86 eV above the valence-band top and 0.66 eV below the conduction-band bottom. It takes more than one electron at once (negative U), and there the charge −1 lies 0.22 eV higher.", "Counting from the valence-band top, the study from r²SCAN+rVV10's energies, in the same gap, has (+2/+1) at 0.15 eV; (+1/0) at 0.70 eV; (0/−2) at 4.81 eV.", "At a charge of +2, it has 4 N at 1.87 to 2.11 Å, where B had 3 N at 1.44 Å, and lies 1.1 Å off the site. At a charge of +1, with one unpaired electron and 81% of the atoms' spin on one Sb and three N, it has 3 N at 1.93 Å, where B had 3 N at 1.44 Å, and lies 0.9 Å off the site. At a charge of 0, it has 3 N at 1.97 Å, where B had 3 N at 1.44 Å, and lies 0.8 Å off the site. At a charge of −2, it has 3 N at 2.01 to 2.27 Å and 1 B at 2.37 Å, where B had 3 N at 1.44 Å, and lies 1.2 Å off the site.", "The defect's own relaxation in HSE06 gained 0.03 eV at +2, 0.03 eV at +1, 0.03 eV at 0, 0.04 eV at −1 and 0.06 eV at −2.", "The following capture's numbers are only for information, and aren't settled, since one of its two states isn't counted as stable. At a charge of −2 the defect can capture a hole from the valence-band top, which frees 4.64 eV. The atoms then move, by 3.5 amu^½ Å in mass-weighted distance, and give 0.91 eV to phonons, so the emission peaks at 3.73 eV. Of that relaxation, 0.10 eV is the correction for the cell's size, mostly for the ions' polarisation beyond it. The motion and its forces are only those within the cell. By the forces that set off that motion, the phonons' mean energy is 77 meV, and so the Huang–Rhys factor is 12. That makes the band 0.62 eV wide at half its height in the cold, and 0.66 eV at 300 K. The two states' parabolas cross 3.8 eV up, which is the classical barrier to capture without light. Any error in HSE06's gap passes into these energies. This capture is at the level (−1/−2), 4.64 eV above the valence-band top and 0.88 eV below the conduction-band bottom. That isn't among the levels above, since the state at a charge of −1 misses being stable by 0.22 eV where it comes nearest. In that state, with one unpaired electron and 34% of the atoms' spin on one Sb, it has 3 N at 1.98 to 2.07 Å, where B had 3 N at 1.44 Å, and lies 1.0 Å off the site.", "At a charge of −2 the larger supercell changed the energy by far more than is usual, so the two cells may have relaxed to different structures, and the energies and levels there are less sure. The capture's numbers may then be far off, since its energy includes that change, and its relaxation is the first cell's. Only the nearest neighbours are listed, so longer bonds may be left out.", "HSE06 often makes so wide a gap too narrow, by a few tenths of an eV or, in the widest, by over 2 eV, so levels may lie further from one edge or both than is given, and one just inside the true gap may be missed.", "The functionals r²SCAN+rVV10, HSE06 and DD-RSH-CAM agree that this defect can turn positive (a donor level) or negative (an acceptor level), and that it is stable at a charge of +2, +1, 0 and −2. A level counts here however deep it is, and needn't dope the crystal. Of the levels that can be compared, (+2/+1) differs most: r²SCAN+rVV10, HSE06 and DD-RSH-CAM put it 3%, 7% and 18% of the way up their gaps, and differ by 15% of the gap. These results aren't independent: each hybrid starts from r²SCAN+rVV10's structures and spins and tries no other charge, and r²SCAN+rVV10 takes HSE06's band edges.", "Across a series of dopants on B's site in this crystal, r²SCAN+rVV10, HSE06 and DD-RSH-CAM mostly agree on the trend of the levels that all three give as values. Among 12 dopants, 66 pairs of those levels have the same charges and lie at least 5% of the gap apart in some functional, and all three put 54 of these pairs in the same order. That leaves out any level that one of them doesn't settle, on which they may agree less. On whether a dopant can turn positive, negative, both or neither anywhere in the gap, they agree for 9 of the 9 whose stable charges all three give."]}, "run_times": {"this_property": ["Our DFT code, r²SCAN single point, 2 runs (4 atoms): 3 s (324 k-points) and 7 s (1,350 k-points) on 4 vCPUs.", "Our DFT code, r²SCAN single point with band energies, 4 runs (4 atoms): from 2 s (720 k-points, bands at 4 k-points) to 4 s (324 k-points, bands at 140 k-points) on 4 vCPUs, summing to 12 s.", "Our DFT code, HSE06 single point with band energies (4 atoms, 192 k-points, bands at 6 k-points): 12 s on 16 vCPUs (AMD EPYC).", "Our DFT code, r²SCAN DFPT Γ-point phonons, permittivity and Born charges with their ground state (4 atoms, 324 k-points, further k-points of its own for the field's response): 8 s on 4 vCPUs (Intel Xeon 6975P-C).", "pydefect, finite-size charge corrections, 26 runs: 2 to 4 s each on 4 vCPUs (AMD EPYC), summing to 61 s.", "Its runs, timed or not, include those on the perfect crystal, and the semilocal search for the defect's structures."]}}